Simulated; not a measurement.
{"formula": "BaSrMo2O8", "space_group": "I-4m2", "property": "large polarons", "method": {"name": "r²SCAN, by Fröhlich's model and Feynman's solution of it, from the band masses, the Born charges and the vibrations at Γ", "program": "dft", "known_error": "In our tests on six simple semiconductors and halides, the electrons' coupling lay within 20% of the value that follows from measurements in five (listed by Devreese, arXiv:cond-mat/0004497) and was half of it in CuCl (whose measured phonon we took from memory), and holes, edges of d or f bands and compounds of Pb, Bi or Po weren't tested."}, "notes": ["Masses are in electron masses, at the polar phonons' energy from each band edge, and α is the Fröhlich coupling. The model leaves out short-range forces, which can trap a carrier whatever its α.", "Here k is in the reciprocal vectors of the cell that is given.", "The remaining notes are on the crystal's structure and ground state.", "In a wide-gap oxide of Ti, V, Nb, Ta, Mo or W, the gap in r²SCAN is typically 0 to 15% below the measured edge of absorption, by our tests."], "caution": "Some of these results are doubtful; see the notes after them.", "structure": {"cell": {"a": 7.859, "c": 6.988}, "sites": [["Ba", "2a", 0, 0, 0], ["Sr", "2c", 0, 0.5, 0.25], ["Mo", "2b", 0, 0, 0.5], ["Mo", "2d", 0, 0.5, 0.75], ["O", "8i", 0.18, 0, 0.6526], ["O", "8i", 0.3255, 0, 0.0907]], "relaxed_in": "r²SCAN", "starting_structure": "a calculated one from the Alexandria database"}, "values": {"electron_frohlich_coupling": 4.13, "electron_polaron_binding_meV": 182, "electron_polaron_mass_m_e": 3.2, "hole_frohlich_coupling": null, "hole_polaron_binding_meV": null, "hole_polaron_mass_m_e": null, "mean_longitudinal_polar_phonon_meV": 42}, "ground_state": {"method": "r²SCAN", "program": "dft", "energy_above_hull_meV_per_atom": 50, "magnetic_order": "none"}, "notes_on_the_results": {"notes": ["ε∞ is 3.01 and ε₀ is 7.33, and 1/ε∞ − 1/ε₀, as a mean over directions, is 0.195. The longitudinal polar modes that screen most lie between 18 and 115 meV. One mean stands for them only roughly.", "Electrons, at Γ: the conductivity mass is 1.2, and α uses ⟨√m⟩² = 1.2. Summed over the polar modes, α is 4.13, and with a mean phonon of 42 meV the length √(ħ/2mω) is 8.8 Å. The polaron is bound by 182 meV, and its mass is 3.2.", "Holes, at the zone-boundary point k = (0.5, 0, 0.5): the conductivity mass is 3.0, and α uses ⟨√m⟩² = 4.2. Summed over the polar modes, α is 7.77, and with a mean phonon of 41 meV the length √(ħ/2mω) is 4.7 Å. The polaron is bound by 386 meV, and its mass is 1000. With the band's anisotropy, the coupling is taken to add to the polaron's mass as α = 12.55 would in a round band. By direction and band, the masses run from about 1.3 to 53 or more, so one mass stands for them only roughly. The polaron's binding and mass are unsure, since so strongly coupled a carrier may well trap itself and hop, which a large polaron's model doesn't describe. None of these numbers for the holes counts as a value, since in r²SCAN another valley at Γ, or a flat stretch of the band, lies within 0.05 eV of their edge, and the model leaves that out."]}, "run_times": {"this_property": ["r²SCAN DFPT Γ-point phonons, permittivity and Born charges with their ground state (12 atoms, 45 k-points, further k-points of its own for the field's response): 28 s on 16 vCPUs (AMD EPYC).", "r²SCAN single point with band energies, 3 runs (12 atoms, 45 k-points): from 7 s (bands at 3 k-points) to 20 s (bands at 49 k-points) on 4 vCPUs (Intel Xeon), summing to 35 s.", "r²SCAN single point with band energies (12 atoms, 45 k-points, bands at 105 k-points): 9 s on 16 vCPUs (AMD EPYC).", "Together these used 12 vCPU-minutes."]}}